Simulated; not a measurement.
{"series": "A molecule breaks one of a surface atom's bonds (the etchant: H₂O; the proton's relay: none; the surface: Si(110), with one H on each top Si atom; the site: 1; the atom's end groups: H; the atom's bonds to the solid: 3; the kind of bond: one to the solid)", "what_changes": "the bond", "about": "These values are gathered from the members' own records, and the series may have further members that aren't given here. A pair of members is compared in the methods that have both. The methods disagree on it if two put it in opposite orders, each by more than any stated margin, and it's otherwise too close to tell if one is within that margin. Signs are counted likewise. A percentage is null where the mean size is within the margin. Agreement between methods doesn't show that they're right.", "quantities": [{"quantity": "the barrier from the lowest earlier minimum on the surface to the saddle, in eV", "methods_and_checks": ["Plane-wave PAW DFT on slabs in VASP 6.6.1, with no zero-point terms. A learned potential proposed the structures, r²SCAN+rVV10 converged them, and any other method is a single point on those. Where 17 saddles from the same search were set against experiments, mostly for small molecules on silicon and metals, r²SCAN+rVV10's energy from the gas was off by 0.38 eV on average (70% of their mean size), and too low in 16. Against seven measured activation energies of eliminations from silanes, halodisilanes and germanes in the gas, r²SCAN+rVV10 with zero-point terms was off by 0.18 eV on average (8%), and missed our mark on the changes between like reactions (0.28 eV off, or about 100% of their mean size). On those molecules ωB97M-V (7%) and CCSD(T) (5%) met our marks. The highest step of one atom's removal didn't predict the measured activation energies of eight whole etches of Si and SiO₂, and missed our mark. Three of those, all by halogens or their atoms, had a stage for which no path to a stable product was found, and the other five were off by 0.8 eV on average (about 80%). These checks, and any counts of repeated searches, are from calculations in our DFT code, another code. The quickest 26 of 28 steps that were searched afresh in both codes had the same sort of outcome, though in one a search found only a part of the path. Their r²SCAN+rVV10 barriers and other energies differed by a mean 0.018 eV (under 2%), and by at most 0.05 eV but for two reaction energies (0.13 and 0.28 eV), whose searches probably found different products. The other 2 weren't compared. RPBE has no dispersion term, so can put a state that dispersion binds, as it does a large adsorbed molecule, far too high. The methods' agreement is therefore also counted without it. A value “on a cluster” is a hybrid's on the slab, corrected to the named method on a cluster that is cut from it, and so isn't independent of that hybrid's."], "members": [{"member": "to *Si (a back bond)", "r²SCAN+rVV10": 1.47, "CCSD(T) on a cluster": 1.64, "HSE06-D3(BJ)": 1.47, "rev-vdW-DF2": 1.4, "RPBE": 1.69, "ωB97M-V on a cluster": 1.52}, {"member": "to *SiH (a chain bond)", "r²SCAN+rVV10": 1.83, "CCSD(T) on a cluster": 2.07, "HSE06-D3(BJ)": 1.88, "rev-vdW-DF2": 1.76, "RPBE": 2.11, "ωB97M-V on a cluster": 1.94}], "agreement": {"margin": 0.03, "all methods but CCSD(T) on a cluster and RPBE and ωB97M-V on a cluster": {"on_each_member's_sign": {"agree": 2, "disagree": 0}, "on_each_pair's_order": {"agree": 1, "disagree": 0}}, "all methods": {"on_each_member's_sign": {"agree": 2, "disagree": 0}, "on_each_pair's_order": {"agree": 1, "disagree": 0}}, "HSE06-D3(BJ) against r²SCAN+rVV10": {"on_each_member's_sign": {"agree": 2, "disagree": 0}, "on_each_pair's_order": {"agree": 1, "disagree": 0}, "mean_difference": 0.025, "mean_absolute_difference_as_percent_of_the_mean_size": 1.5, "mean_absolute_difference_in_changes_between_members_as_percent_of_their_mean_size": 13.9}, "rev-vdW-DF2 against r²SCAN+rVV10": {"on_each_member's_sign": {"agree": 2, "disagree": 0}, "on_each_pair's_order": {"agree": 1, "disagree": 0}, "mean_difference": -0.07, "mean_absolute_difference_as_percent_of_the_mean_size": 4.2, "mean_absolute_difference_in_changes_between_members_as_percent_of_their_mean_size": 0.0}, "CCSD(T) on a cluster against r²SCAN+rVV10": {"on_each_member's_sign": {"agree": 2, "disagree": 0}, "on_each_pair's_order": {"agree": 1, "disagree": 0}, "mean_difference": 0.205, "mean_absolute_difference_as_percent_of_the_mean_size": 12.4, "mean_absolute_difference_in_changes_between_members_as_percent_of_their_mean_size": 19.4}, "RPBE against r²SCAN+rVV10": {"on_each_member's_sign": {"agree": 2, "disagree": 0}, "on_each_pair's_order": {"agree": 1, "disagree": 0}, "mean_difference": 0.25, "mean_absolute_difference_as_percent_of_the_mean_size": 15.2, "mean_absolute_difference_in_changes_between_members_as_percent_of_their_mean_size": 16.7}, "ωB97M-V on a cluster against r²SCAN+rVV10": {"on_each_member's_sign": {"agree": 2, "disagree": 0}, "on_each_pair's_order": {"agree": 1, "disagree": 0}, "mean_difference": 0.08, "mean_absolute_difference_as_percent_of_the_mean_size": 4.8, "mean_absolute_difference_in_changes_between_members_as_percent_of_their_mean_size": 16.7}}}, {"quantity": "the largest rise on the whole way from the reactants to the products, any desorption included, in eV", "methods_and_checks": ["Plane-wave PAW DFT on slabs in VASP 6.6.1, with no zero-point terms. A learned potential proposed the structures, r²SCAN+rVV10 converged them, and any other method is a single point on those. Where 17 saddles from the same search were set against experiments, mostly for small molecules on silicon and metals, r²SCAN+rVV10's energy from the gas was off by 0.38 eV on average (70% of their mean size), and too low in 16. Against seven measured activation energies of eliminations from silanes, halodisilanes and germanes in the gas, r²SCAN+rVV10 with zero-point terms was off by 0.18 eV on average (8%), and missed our mark on the changes between like reactions (0.28 eV off, or about 100% of their mean size). On those molecules ωB97M-V (7%) and CCSD(T) (5%) met our marks. The highest step of one atom's removal didn't predict the measured activation energies of eight whole etches of Si and SiO₂, and missed our mark. Three of those, all by halogens or their atoms, had a stage for which no path to a stable product was found, and the other five were off by 0.8 eV on average (about 80%). These checks, and any counts of repeated searches, are from calculations in our DFT code, another code. The quickest 26 of 28 steps that were searched afresh in both codes had the same sort of outcome, though in one a search found only a part of the path. Their r²SCAN+rVV10 barriers and other energies differed by a mean 0.018 eV (under 2%), and by at most 0.05 eV but for two reaction energies (0.13 and 0.28 eV), whose searches probably found different products. The other 2 weren't compared. RPBE has no dispersion term, so can put a state that dispersion binds, as it does a large adsorbed molecule, far too high. The methods' agreement is therefore also counted without it. A value “on a cluster” is a hybrid's on the slab, corrected to the named method on a cluster that is cut from it, and so isn't independent of that hybrid's."], "members": [{"member": "to *Si (a back bond)", "r²SCAN+rVV10": 1.47, "CCSD(T) on a cluster": 1.64, "HSE06-D3(BJ)": 1.47, "rev-vdW-DF2": 1.4, "RPBE": 1.73, "ωB97M-V on a cluster": 1.52}, {"member": "to *SiH (a chain bond)", "r²SCAN+rVV10": 1.83, "CCSD(T) on a cluster": 2.07, "HSE06-D3(BJ)": 1.88, "rev-vdW-DF2": 1.76, "RPBE": 2.16, "ωB97M-V on a cluster": 1.94}], "agreement": {"margin": 0.03, "all methods but CCSD(T) on a cluster and RPBE and ωB97M-V on a cluster": {"on_each_member's_sign": {"agree": 2, "disagree": 0}, "on_each_pair's_order": {"agree": 1, "disagree": 0}}, "all methods": {"on_each_member's_sign": {"agree": 2, "disagree": 0}, "on_each_pair's_order": {"agree": 1, "disagree": 0}}, "HSE06-D3(BJ) against r²SCAN+rVV10": {"on_each_member's_sign": {"agree": 2, "disagree": 0}, "on_each_pair's_order": {"agree": 1, "disagree": 0}, "mean_difference": 0.025, "mean_absolute_difference_as_percent_of_the_mean_size": 1.5, "mean_absolute_difference_in_changes_between_members_as_percent_of_their_mean_size": 13.9}, "rev-vdW-DF2 against r²SCAN+rVV10": {"on_each_member's_sign": {"agree": 2, "disagree": 0}, "on_each_pair's_order": {"agree": 1, "disagree": 0}, "mean_difference": -0.07, "mean_absolute_difference_as_percent_of_the_mean_size": 4.2, "mean_absolute_difference_in_changes_between_members_as_percent_of_their_mean_size": 0.0}, "CCSD(T) on a cluster against r²SCAN+rVV10": {"on_each_member's_sign": {"agree": 2, "disagree": 0}, "on_each_pair's_order": {"agree": 1, "disagree": 0}, "mean_difference": 0.205, "mean_absolute_difference_as_percent_of_the_mean_size": 12.4, "mean_absolute_difference_in_changes_between_members_as_percent_of_their_mean_size": 19.4}, "RPBE against r²SCAN+rVV10": {"on_each_member's_sign": {"agree": 2, "disagree": 0}, "on_each_pair's_order": {"agree": 1, "disagree": 0}, "mean_difference": 0.295, "mean_absolute_difference_as_percent_of_the_mean_size": 17.9, "mean_absolute_difference_in_changes_between_members_as_percent_of_their_mean_size": 19.4}, "ωB97M-V on a cluster against r²SCAN+rVV10": {"on_each_member's_sign": {"agree": 2, "disagree": 0}, "on_each_pair's_order": {"agree": 1, "disagree": 0}, "mean_difference": 0.08, "mean_absolute_difference_as_percent_of_the_mean_size": 4.8, "mean_absolute_difference_in_changes_between_members_as_percent_of_their_mean_size": 16.7}}}, {"quantity": "the saddle's energy from the gas, in eV", "methods_and_checks": ["Plane-wave PAW DFT on slabs in VASP 6.6.1, with no zero-point terms. A learned potential proposed the structures, r²SCAN+rVV10 converged them, and any other method is a single point on those. Where 17 saddles from the same search were set against experiments, mostly for small molecules on silicon and metals, r²SCAN+rVV10's energy from the gas was off by 0.38 eV on average (70% of their mean size), and too low in 16. Against seven measured activation energies of eliminations from silanes, halodisilanes and germanes in the gas, r²SCAN+rVV10 with zero-point terms was off by 0.18 eV on average (8%), and missed our mark on the changes between like reactions (0.28 eV off, or about 100% of their mean size). On those molecules ωB97M-V (7%) and CCSD(T) (5%) met our marks. The highest step of one atom's removal didn't predict the measured activation energies of eight whole etches of Si and SiO₂, and missed our mark. Three of those, all by halogens or their atoms, had a stage for which no path to a stable product was found, and the other five were off by 0.8 eV on average (about 80%). These checks, and any counts of repeated searches, are from calculations in our DFT code, another code. The quickest 26 of 28 steps that were searched afresh in both codes had the same sort of outcome, though in one a search found only a part of the path. Their r²SCAN+rVV10 barriers and other energies differed by a mean 0.018 eV (under 2%), and by at most 0.05 eV but for two reaction energies (0.13 and 0.28 eV), whose searches probably found different products. The other 2 weren't compared. RPBE has no dispersion term, so can put a state that dispersion binds, as it does a large adsorbed molecule, far too high. The methods' agreement is therefore also counted without it. A value “on a cluster” is a hybrid's on the slab, corrected to the named method on a cluster that is cut from it, and so isn't independent of that hybrid's."], "members": [{"member": "to *Si (a back bond)", "r²SCAN+rVV10": 1.33, "CCSD(T) on a cluster": 1.53, "HSE06-D3(BJ)": 1.35, "rev-vdW-DF2": 1.27, "RPBE": 1.73, "ωB97M-V on a cluster": 1.4}, {"member": "to *SiH (a chain bond)", "r²SCAN+rVV10": 1.68, "CCSD(T) on a cluster": 1.95, "HSE06-D3(BJ)": 1.75, "rev-vdW-DF2": 1.63, "RPBE": 2.16, "ωB97M-V on a cluster": 1.81}], "agreement": {"margin": 0.03, "all methods but CCSD(T) on a cluster and RPBE and ωB97M-V on a cluster": {"on_each_member's_sign": {"agree": 2, "disagree": 0}, "on_each_pair's_order": {"agree": 1, "disagree": 0}}, "all methods": {"on_each_member's_sign": {"agree": 2, "disagree": 0}, "on_each_pair's_order": {"agree": 1, "disagree": 0}}, "HSE06-D3(BJ) against r²SCAN+rVV10": {"on_each_member's_sign": {"agree": 2, "disagree": 0}, "on_each_pair's_order": {"agree": 1, "disagree": 0}, "mean_difference": 0.045, "mean_absolute_difference_as_percent_of_the_mean_size": 3.0, "mean_absolute_difference_in_changes_between_members_as_percent_of_their_mean_size": 14.3}, "rev-vdW-DF2 against r²SCAN+rVV10": {"on_each_member's_sign": {"agree": 2, "disagree": 0}, "on_each_pair's_order": {"agree": 1, "disagree": 0}, "mean_difference": -0.055, "mean_absolute_difference_as_percent_of_the_mean_size": 3.7, "mean_absolute_difference_in_changes_between_members_as_percent_of_their_mean_size": 2.9}, "CCSD(T) on a cluster against r²SCAN+rVV10": {"on_each_member's_sign": {"agree": 2, "disagree": 0}, "on_each_pair's_order": {"agree": 1, "disagree": 0}, "mean_difference": 0.235, "mean_absolute_difference_as_percent_of_the_mean_size": 15.6, "mean_absolute_difference_in_changes_between_members_as_percent_of_their_mean_size": 20.0}, "RPBE against r²SCAN+rVV10": {"on_each_member's_sign": {"agree": 2, "disagree": 0}, "on_each_pair's_order": {"agree": 1, "disagree": 0}, "mean_difference": 0.44, "mean_absolute_difference_as_percent_of_the_mean_size": 29.2, "mean_absolute_difference_in_changes_between_members_as_percent_of_their_mean_size": 22.9}, "ωB97M-V on a cluster against r²SCAN+rVV10": {"on_each_member's_sign": {"agree": 2, "disagree": 0}, "on_each_pair's_order": {"agree": 1, "disagree": 0}, "mean_difference": 0.1, "mean_absolute_difference_as_percent_of_the_mean_size": 6.6, "mean_absolute_difference_in_changes_between_members_as_percent_of_their_mean_size": 17.1}}}, {"quantity": "the adsorption energy, in eV", "methods_and_checks": ["Plane-wave PAW DFT on slabs in VASP 6.6.1, with no zero-point terms. A learned potential proposed the structures, r²SCAN+rVV10 converged them, and any other method is a single point on those. Where 17 saddles from the same search were set against experiments, mostly for small molecules on silicon and metals, r²SCAN+rVV10's energy from the gas was off by 0.38 eV on average (70% of their mean size), and too low in 16. Against seven measured activation energies of eliminations from silanes, halodisilanes and germanes in the gas, r²SCAN+rVV10 with zero-point terms was off by 0.18 eV on average (8%), and missed our mark on the changes between like reactions (0.28 eV off, or about 100% of their mean size). On those molecules ωB97M-V (7%) and CCSD(T) (5%) met our marks. The highest step of one atom's removal didn't predict the measured activation energies of eight whole etches of Si and SiO₂, and missed our mark. Three of those, all by halogens or their atoms, had a stage for which no path to a stable product was found, and the other five were off by 0.8 eV on average (about 80%). These checks, and any counts of repeated searches, are from calculations in our DFT code, another code. The quickest 26 of 28 steps that were searched afresh in both codes had the same sort of outcome, though in one a search found only a part of the path. Their r²SCAN+rVV10 barriers and other energies differed by a mean 0.018 eV (under 2%), and by at most 0.05 eV but for two reaction energies (0.13 and 0.28 eV), whose searches probably found different products. The other 2 weren't compared. RPBE has no dispersion term, so can put a state that dispersion binds, as it does a large adsorbed molecule, far too high. The methods' agreement is therefore also counted without it. A value “on a cluster” is a hybrid's on the slab, corrected to the named method on a cluster that is cut from it, and so isn't independent of that hybrid's."], "members": [{"member": "to *Si (a back bond)", "r²SCAN+rVV10": -0.14, "CCSD(T) on a cluster": -0.12, "HSE06-D3(BJ)": -0.13, "rev-vdW-DF2": -0.13, "RPBE": 0.05, "ωB97M-V on a cluster": -0.12}, {"member": "to *SiH (a chain bond)", "r²SCAN+rVV10": -0.14, "CCSD(T) on a cluster": -0.11, "HSE06-D3(BJ)": -0.12, "rev-vdW-DF2": -0.13, "RPBE": 0.05, "ωB97M-V on a cluster": -0.13}], "agreement": {"margin": 0.03, "all methods but CCSD(T) on a cluster and RPBE and ωB97M-V on a cluster": {"on_each_member's_sign": {"agree": 2, "disagree": 0}, "on_each_pair's_order": {"agree": 0, "disagree": 0, "too_close_to_tell": 1}}, "all methods": {"on_each_member's_sign": {"agree": 0, "disagree": 2}, "on_each_pair's_order": {"agree": 0, "disagree": 0, "too_close_to_tell": 1}}, "HSE06-D3(BJ) against r²SCAN+rVV10": {"on_each_member's_sign": {"agree": 2, "disagree": 0}, "on_each_pair's_order": {"agree": 0, "disagree": 0, "too_close_to_tell": 1}, "mean_difference": 0.015, "mean_absolute_difference_as_percent_of_the_mean_size": 10.7, "mean_absolute_difference_in_changes_between_members_as_percent_of_their_mean_size": null}, "rev-vdW-DF2 against r²SCAN+rVV10": {"on_each_member's_sign": {"agree": 2, "disagree": 0}, "on_each_pair's_order": {"agree": 0, "disagree": 0, "too_close_to_tell": 1}, "mean_difference": 0.01, "mean_absolute_difference_as_percent_of_the_mean_size": 7.1, "mean_absolute_difference_in_changes_between_members_as_percent_of_their_mean_size": null}, "CCSD(T) on a cluster against r²SCAN+rVV10": {"on_each_member's_sign": {"agree": 2, "disagree": 0}, "on_each_pair's_order": {"agree": 0, "disagree": 0, "too_close_to_tell": 1}, "mean_difference": 0.025, "mean_absolute_difference_as_percent_of_the_mean_size": 17.9, "mean_absolute_difference_in_changes_between_members_as_percent_of_their_mean_size": null}, "RPBE against r²SCAN+rVV10": {"on_each_member's_sign": {"agree": 0, "disagree": 2}, "on_each_pair's_order": {"agree": 0, "disagree": 0, "too_close_to_tell": 1}, "mean_difference": 0.19, "mean_absolute_difference_as_percent_of_the_mean_size": 135.7, "mean_absolute_difference_in_changes_between_members_as_percent_of_their_mean_size": null}, "ωB97M-V on a cluster against r²SCAN+rVV10": {"on_each_member's_sign": {"agree": 2, "disagree": 0}, "on_each_pair's_order": {"agree": 0, "disagree": 0, "too_close_to_tell": 1}, "mean_difference": 0.015, "mean_absolute_difference_as_percent_of_the_mean_size": 10.7, "mean_absolute_difference_in_changes_between_members_as_percent_of_their_mean_size": null}}}, {"quantity": "the reaction energy, in eV", "methods_and_checks": ["Plane-wave PAW DFT on slabs in VASP 6.6.1, with no zero-point terms. A learned potential proposed the structures, r²SCAN+rVV10 converged them, and any other method is a single point on those. Where 17 saddles from the same search were set against experiments, mostly for small molecules on silicon and metals, r²SCAN+rVV10's energy from the gas was off by 0.38 eV on average (70% of their mean size), and too low in 16. Against seven measured activation energies of eliminations from silanes, halodisilanes and germanes in the gas, r²SCAN+rVV10 with zero-point terms was off by 0.18 eV on average (8%), and missed our mark on the changes between like reactions (0.28 eV off, or about 100% of their mean size). On those molecules ωB97M-V (7%) and CCSD(T) (5%) met our marks. The highest step of one atom's removal didn't predict the measured activation energies of eight whole etches of Si and SiO₂, and missed our mark. Three of those, all by halogens or their atoms, had a stage for which no path to a stable product was found, and the other five were off by 0.8 eV on average (about 80%). These checks, and any counts of repeated searches, are from calculations in our DFT code, another code. The quickest 26 of 28 steps that were searched afresh in both codes had the same sort of outcome, though in one a search found only a part of the path. Their r²SCAN+rVV10 barriers and other energies differed by a mean 0.018 eV (under 2%), and by at most 0.05 eV but for two reaction energies (0.13 and 0.28 eV), whose searches probably found different products. The other 2 weren't compared. RPBE has no dispersion term, so can put a state that dispersion binds, as it does a large adsorbed molecule, far too high. The methods' agreement is therefore also counted without it. A value “on a cluster” is a hybrid's on the slab, corrected to the named method on a cluster that is cut from it, and so isn't independent of that hybrid's."], "members": [{"member": "to *Si (a back bond)", "note": "It's to the lowest product found. The path's own is -0.21 eV in r²SCAN+rVV10. ", "r²SCAN+rVV10": -0.28, "HSE06-D3(BJ)": -0.1, "rev-vdW-DF2": -0.24, "RPBE": 0.05}, {"member": "to *SiH (a chain bond)", "r²SCAN+rVV10": 0.21, "CCSD(T) on a cluster": 0.23, "HSE06-D3(BJ)": 0.31, "rev-vdW-DF2": 0.26, "RPBE": 0.8, "ωB97M-V on a cluster": 0.12}], "agreement": {"margin": 0.03, "all methods but RPBE and CCSD(T) on a cluster and ωB97M-V on a cluster": {"on_each_member's_sign": {"agree": 2, "disagree": 0}, "on_each_pair's_order": {"agree": 1, "disagree": 0}}, "all methods": {"on_each_member's_sign": {"agree": 1, "disagree": 1}, "on_each_pair's_order": {"agree": 1, "disagree": 0}}, "HSE06-D3(BJ) against r²SCAN+rVV10": {"on_each_member's_sign": {"agree": 2, "disagree": 0}, "on_each_pair's_order": {"agree": 1, "disagree": 0}, "mean_difference": 0.14, "mean_absolute_difference_as_percent_of_the_mean_size": 57.1, "mean_absolute_difference_in_changes_between_members_as_percent_of_their_mean_size": 16.3}, "rev-vdW-DF2 against r²SCAN+rVV10": {"on_each_member's_sign": {"agree": 2, "disagree": 0}, "on_each_pair's_order": {"agree": 1, "disagree": 0}, "mean_difference": 0.045, "mean_absolute_difference_as_percent_of_the_mean_size": 18.4, "mean_absolute_difference_in_changes_between_members_as_percent_of_their_mean_size": 2.0}, "RPBE against r²SCAN+rVV10": {"on_each_member's_sign": {"agree": 1, "disagree": 1}, "on_each_pair's_order": {"agree": 1, "disagree": 0}, "mean_difference": 0.46, "mean_absolute_difference_as_percent_of_the_mean_size": 187.8, "mean_absolute_difference_in_changes_between_members_as_percent_of_their_mean_size": 53.1}}}]}